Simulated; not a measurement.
{"formula": "MgIrCuZn", "space_group": "F-43m", "property": "optical response and colour of a metal", "method": {"name": "r²SCAN", "program": "dft", "known_error": "In our tests on 21 metals, its reflectance near 633 nm missed the measured one by 4 percentage points in the median, but by 19 to 28 in copper, TiN and AuAl₂, and in an earlier test by 38 in VN."}, "notes": ["The spectrum is that of independent particles, without local fields or spin–orbit coupling. The free electrons' damping isn't calculated, but taken as 0.1 eV. The transitions between bands are smeared by 0.1 eV, and their lifetimes, which would smooth peaks and dips, are left out.", "A reflectance is a flat surface's at normal incidence, and the colour is that of its mirror reflection in daylight. They and ε are means over polarisations. The film is free-standing and has that mean ε, and the sunlight is AM1.5G. The sphere is far smaller than the wavelength, and a value for a range is a mean over photon energy.", "r²SCAN puts the filled d bands of Cu too high, so any transitions from them begin too low, in a true metal by some tenths of an eV.", "The lowest plasmon is taken as the first energy at which ε₁ rises through zero with an ε₂ under 2, or under 5 if that zero is sharp. The strongest peak of energy loss can lie far higher. Over 8 eV ε₁ often grazes zero, so the plasmon can be many eV wide, and another zero could have counted. Its energy hasn't been tested against measurement."], "values": {"unscreened_plasma_energy_of_free_electrons_eV": 6.69, "lowest_plasmon_eV": 14.19, "interband_onset_eV": null, "reflectance_percent": {"450 nm": 53, "550 nm": 64, "633 nm": 66, "650 nm": 66}, "permittivity_at_633_nm": {"ε1": -10, "ε2": 15}, "interband_ε2": {"0.5 eV": 85, "0.75 eV": 31, "1 eV": 24, "1.25 eV": 23, "1.5 eV": 15, "2 eV": 14, "3 eV": 7.9, "5 eV": 5.9}, "plasmonic_quality_−ε1/ε2_at_633_nm": 0.68, "colour_CIELAB": {"L*": 84, "a*": 0, "b*": 9, "C*": 9}, "sunlight_absorbed_by_an_opaque_piece_percent": 30, "daylight_through_a_10_nm_film_percent": 32, "absorption_of_a_small_sphere_in_water_um2_per_um3": {"400 to 700 nm": 24, "700 to 1350 nm": 4.2}, "mean_interband_ε2_from_800_to_2500_nm": 30}, "structure": {"cell": {"a": 6.05}, "sites": [["Mg", "4a", 0, 0, 0], ["Ir", "4c", 0.25, 0.25, 0.25], ["Cu", "4d", 0.75, 0.75, 0.75], ["Zn", "4b", 0.5, 0.5, 0.5]], "relaxed_in": "r²SCAN", "starting_structure": "a calculated one from the Open Quantum Materials Database"}, "ground_state": {"method": "r²SCAN", "program": "dft", "energy_above_hull_meV_per_atom": 69, "magnetic_order": "none"}, "notes_on_the_results": {"notes": ["The mean ε₁ first rises through zero at 6.12 eV, but with an ε₂ of 4.1 that is too damped to count as a plasmon. With such a loss a zero counts only if its width is under a fifth of its energy, and this one's width is 2.01 eV. The lowest zero that is sharp, or has little loss, is the plasmon at 14.19 eV.", "Up to 8 eV, the mean ε₂ of the transitions between bands has local peaks of 107 at 0.4 eV and 6.5 at 7.4 eV. It is already over 1 at 0.3 eV, the lowest energy that is looked at, so no onset is given. A clear window, in which it stays under 1 just above the plasmon, is looked for only where the plasmon lies under 5 eV.", "The absorption of a small sphere of it in water has no strong, clear peak between 0.5 and 5 eV, but rises to 83 μm² per μm³ by 5 eV. The sphere's plasmon needs ε₁ near −3.5 and a small ε₂."]}, "run_times": {"this_property": ["r²SCAN single point with independent-particle optics (4 atoms, 10×10×10 k-mesh, 54 bands, k·p interpolation between the k-points): 27 s on 4 vCPUs (AMD EPYC)."]}}